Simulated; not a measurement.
{"formula": "Ti13S24", "space_group": "P-1", "property": "surface energy and work function", "of": {"face": "(1 1 3)", "terminations": ["TiS3 (out of Ti6S12), with Ti6S10 (out of Ti7S12) at 1.71 Å and Ti6S12 at 3.42 Å beneath it as cut", "TiS2 (out of Ti7S12), with Ti5S9 (out of Ti6S12) at 1.71 Å and Ti7S12 at 3.42 Å beneath it as cut"]}, "method": {"name": "r²SCAN on a slab", "program": "dft", "known_error": "In our r²SCAN tests, work functions were 0.2 eV too low on average and up to 0.7 (37 faces of 16 crystals), and five elements' mean surface energies within 21% of measurement; compounds' are untested."}, "notes": ["The surface stress is rough: in our test on one face of a metal, it went from 0.8 to 1.9 N/m with the mesh and the thickness.", "The cut isn't flat, but goes round some atoms.", "The cut breaks 12.0 Ti–S (2.38 to 2.53 Å) bonds per nm², for the two new faces together.", "The slab's two sides differ, so its energy and stress are their means, and any pair of numbers is in the order of the terminations.", "The slab is bare and stoichiometric. A learned potential (PET-OMat) chose its cut and starting positions, from which r²SCAN relaxed it, with its middle held. A reconstruction may have been missed, and no other thickness was tried."], "structure": {"cell": {"a": 9.003, "b": 9.011, "c": 10.272, "alpha": 67.66, "beta": 67.59, "gamma": 82.44}, "sites": [["Ti", "1a", 0, 0, 0], ["Ti", "1c", 0, 0.5, 0], ["Ti", "1d", 0.5, 0, 0], ["Ti", "2i", 0.0046, 0.5016, 0.6599], ["Ti", "2i", 0.2456, 0.2594, 0.1679], ["Ti", "2i", 0.2492, 0.2555, 0.4963], ["Ti", "2i", 0.253, 0.2503, 0.8319], ["Ti", "2i", 0.4898, 0.0057, 0.333], ["S", "2i", 0.0383, 0.701, 0.7533], ["S", "2i", 0.039, 0.7043, 0.4187], ["S", "2i", 0.0421, 0.7084, 0.0834], ["S", "2i", 0.2079, 0.0415, 0.0841], ["S", "2i", 0.2083, 0.0414, 0.7502], ["S", "2i", 0.21, 0.0488, 0.4133], ["S", "2i", 0.2861, 0.4566, 0.2533], ["S", "2i", 0.287, 0.4542, 0.9191], ["S", "2i", 0.2888, 0.454, 0.5858], ["S", "2i", 0.4632, 0.7971, 0.2468], ["S", "2i", 0.4668, 0.7967, 0.9134], ["S", "2i", 0.4675, 0.7983, 0.5767]], "relaxed_in": "r²SCAN", "starting_structure": "a calculated one from the Materials Project", "slab": {"atoms": 148, "thickness_A": 13.7, "surface_cell": {"a": 11.87, "b": 18.5, "gamma": 71.4}}}, "values": {"mean_surface_energy_J_per_m2": 0.72, "work_function_eV": [5.36, 5.09], "mean_tensile_surface_stress_averaged_over_directions_N_per_m": 0.0, "outer_atoms_move_out_from_slab_middle_A": [{"S": {"least": 0.01, "greatest": 0.33}, "Ti": -0.4}, {"Ti": -0.37, "S": 0.25}]}, "ground_state": {"method": "r²SCAN", "program": "dft", "energy_above_hull_meV_per_atom": 0, "magnetic_order": "none"}, "notes_on_the_results": {"notes": ["Another cut of this face gives 0.75 J/m², as the mean of its two sides."]}, "run_times": {"this_property": ["The learned potential PET-OMat, first guess at the structure, which DFT may not use (37 atoms): 9 s on 4 vCPUs (Intel Xeon).", "The learned potential PET-OMat, screening and relaxations of candidate slabs, 5 runs: from 9 s (at most 112 atoms) to 4.4 min (at most 112 atoms, 12 faces) on 16 vCPUs (AMD EPYC), summing to 10 min.", "r²SCAN relaxation in a fixed cell (74 atoms, 16 k-points, cell with vacuum, 5 steps): 7 s on one H100 GPU.", "r²SCAN single point, 2 runs: 2.0 min (37 atoms, 360 k-points) and 3.8 min (74 atoms, 30 k-points, cell with vacuum) on 16 vCPUs.", "r²SCAN relaxation in a fixed cell, 2 runs (148 atoms, 8 k-points, cell with vacuum): 7.7 min (7 steps) and 11 min (8 steps) on 16 vCPUs (AMD EPYC).", "r²SCAN relaxation in a fixed cell (74 atoms, 16 k-points, cell with vacuum, 6 steps): 6 s on one H100 GPU.", "r²SCAN single point, 4 runs: from 2.5 min (37 atoms, 285 k-points) to 7.0 min (148 atoms, 15 k-points, cell with vacuum) on 16 vCPUs, summing to 19 min.", "r²SCAN single point (74 atoms, 36 k-points, cell with vacuum): 6 s on one H100 GPU.", "Together these used 14 vCPU-hours and 19 s of an H100.", "These runs were for 4 cuts of its faces together."]}}